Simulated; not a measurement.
{"material": "amorphous SiO₂/largely crystalline HfO₂ with an oxide layer of 75% Zr and 25% Pr", "family": "dipole layers between amorphous silica and largely crystalline hafnia", "design": {"dopant": "Pr", "codopant": "Zr", "share": 75}, "added_cations_1e14_per_cm2": {"Pr": 1.81, "Zr": 5.44}, "method": "Learned potentials made this structure. NEP89 quenched the two films, and PET-MAD relaxed them, and then, with every mass set to 25 u, melted the middle of the stack at 5000 K, held it at 3200 K for 4.5 ps, cooled it to 1400 K in 9 ps and then to 100 K, and relaxed it. r²SCAN in our DFT code at 500 eV (PAW, Γ point, dipole correction) then relaxed it for up to 12 steps, towards 0.12 eV/Å. Atoms tagged 0 stayed where the potentials put them, and those tagged 2 moved as one body. The undoped stacks' and crystalline oxides' values were calculated beforehand in our DFT code, with the same PAW files. A threshold shift is the vacuum step of a blank, which is the same stack with a layer of HfO₂, less this stack's. The learned potential is poor for open 4f shells, so it melted La in place of Pr, and only the DFT relaxation tells the two apart. There Pr is trivalent, with its 4f electrons held in the core, so their levels are left out of the gap.", "check_against_measurements": "This method missed its check: for six elements, differences between mean shifts were 0.32 V off, where 0.25 was allowed and predicting no change gives 0.44. That supports a large change's direction, and not its size. The other quantities are unchecked. No measured shift was compared for Pr. No measured shift was compared for Zr.", "limits": "There is no silicon channel, gate metal or fixed charge, and the layer was put at the interface by hand. The potentials have no explicit long-range electrostatics. PET-MAD's energies favour large dipoles more than r²SCAN's do, so it probably exaggerates differences between layers. The slab's free faces can set its gap. The melt's height is fixed by an assumed volume for each oxide, which the added thickness mostly repeats.", "note": "This is one small glass. Its step scatters from glass to glass by 0.6 to 1.2 V, depending on the layer, so only the mean of many is a prediction. A state's shares are as our DFT code divides it among the atoms, and another division would give other shares.", "caution": "Some of these results are doubtful; see the notes after them.", "zero_of_the_shifts": "The blank only adds HfO₂ to HfO₂, which should shift nothing, yet its vacuum step lies 0.26 ± 0.05 V from that of the stack with no layer, for an unknown cause. So the zero of these shifts is unsure by about that much, and those from the blank were mostly more negative than the measured ones.", "threshold_shift_of_all_cells_V": {"mean": -0.261, "standard_error": 0.068, "cells": 128, "mean_from_the_stack_with_no_layer": 0.004}, "r2SCAN": {"vacuum_step_hafnia_less_silica_eV": -1.452, "slab_gap_eV": 4.452, "highest_filled_state_shares": {"O": 0.95, "Si": 0.01, "Hf": 0.01, "Zr": 0.02, "Pr": 0.01}, "lowest_empty_state_shares": {"O": 0.31, "Si": 0.02, "Hf": 0.05, "Zr": 0.62, "Pr": 0.0}, "threshold_shift_V": -0.14, "largest_force_left_eV_per_angstrom": 0.8, "dopants": {"Pr": {"effective_coordination_number": 4.89, "oxygen_bond_angstrom": 2.392, "share_of_its_oxygens_on_Si": 0.36, "share_of_its_oxygens_on_Hf": 0.55}, "Zr": {"effective_coordination_number": 4.91, "oxygen_bond_angstrom": 2.071, "share_of_its_oxygens_on_Si": 0.46, "share_of_its_oxygens_on_Hf": 0.46}}, "Si_O_Si_bridges": 40, "oxygens_on_one_Si": 16, "O_O_bonds": 0}, "structure_from_the_learned_potentials": {"cell_angstrom": [10.5, 10.5, 29.0], "elements": "O O O Si O Si O Si O O O Si Si O Si O Si O O Si O O O Si Si O O O Si Si O Si O Si O Si O Si O Si O O Si O Si O O O O Si O O O O O O O O O O Si O Si O Si O O O O O Si O O O O O Hf O Hf Hf Hf Hf O O O O Hf O O Hf O O Hf O O Hf O O Hf O O O Hf O O O O Hf O Hf Hf O O O Hf O Hf O Hf O Hf O O Hf O O O O O O O O O O Hf Hf O Hf O Hf O O Hf O Zr O O O O O Zr O Pr O Zr O O O O O Zr O O Pr O Zr Zr", "tags": "00010110010111000001011011011100011010101001101101001010110000110101000111112111221121212222221222112111212122122211121211122221211211212212211211111111111111111111111", "positions_angstrom": [[5.747, 2.725, 7.602], [1.735, 3.892, 5.634], [0.318, 4.396, 7.78], [6.117, 3.289, 9.089], [6.294, 5.914, 7.462], [6.653, 3.059, 11.911], [9.801, 5.498, 10.178], [0.259, 4.372, 6.153], [9.318, 0.576, 5.372], [5.208, 3.881, 12.16], [5.131, 6.697, 5.366], [0.666, 8.593, 11.915], [0.543, 4.989, 9.252], [2.122, 2.644, 12.518], [8.843, 1.992, 6.032], [10.344, 5.91, 5.749], [7.461, 5.685, 8.564], [9.013, 8.357, 6.012], [1.593, 8.544, 7.736], [6.142, 7.44, 10.737], [6.5, 4.325, 5.411], [5.6, 8.726, 9.877], [9.877, 2.066, 12.373], [5.953, 2.95, 6.013], [1.668, 7.842, 9.205], [4.907, 4.276, 9.606], [3.918, 0.04, 8.599], [1.582, 6.235, 9.051], [2.838, 8.931, 13.989], [4.262, 8.942, 8.964], [9.634, 3.344, 5.542], [9.035, 6.769, 6.214], [1.346, 0.962, 8.404], [1.682, 3.942, 11.631], [6.535, 1.884, 13.009], [6.416, 5.857, 5.833], [0.593, 8.276, 10.318], [2.049, 9.017, 6.253], [8.686, 6.132, 14.203], [10.226, 0.905, 8.435], [7.199, 6.556, 9.882], [4.352, 7.884, 7.705], [3.193, 3.701, 6.362], [1.175, 3.734, 10.105], [4.499, 4.899, 11.068], [0.735, 9.336, 5.396], [3.056, 8.36, 9.859], [6.464, 2.381, 10.404], [9.304, 1.963, 7.601], [1.838, 5.024, 15.249], [8.743, 6.346, 7.786], [9.842, 10.011, 7.708], [0.478, 4.658, 12.498], [4.4, 3.028, 5.448], [0.538, 10.21, 12.031], [3.531, 5.275, 6.843], [7.81, 4.198, 12.061], [2.95, 4.916, 11.435], [7.236, 1.981, 5.697], [2.794, 10.474, 6.361], [9.833, 9.723, 6.108], [7.792, 6.409, 5.258], [9.753, 0.645, 11.635], [8.56, 10.356, 12.501], [3.943, 6.858, 6.469], [9.707, 0.828, 10.003], [7.516, 4.09, 8.881], [9.863, 7.74, 12.477], [2.828, 7.73, 5.655], [3.059, 2.506, 7.484], [2.815, 0.906, 7.713], [6.962, 7.783, 12.072], [4.045, 0.121, 16.737], [0.352, 0.127, 17.61], [9.867, 1.099, 14.908], [4.265, 7.361, 17.466], [0.434, 5.634, 23.311], [0.717, 5.237, 18.91], [0.276, 7.094, 19.534], [0.453, 1.311, 19.403], [2.184, 8.299, 22.207], [7.432, 5.635, 23.311], [8.902, 5.82, 19.554], [10.312, 7.796, 17.654], [7.434, 6.887, 21.728], [3.228, 4.947, 14.414], [9.183, 8.298, 22.209], [5.636, 2.881, 20.127], [7.431, 4.163, 21.924], [5.68, 3.047, 22.213], [0.432, 9.413, 21.924], [9.181, 4.487, 23.739], [7.434, 0.382, 23.317], [7.431, 1.636, 21.736], [5.78, 0.493, 19.185], [0.433, 0.382, 23.318], [5.687, 9.735, 23.739], [2.183, 4.485, 23.741], [2.221, 3.958, 18.447], [2.323, 0.426, 19.053], [7.435, 9.416, 21.92], [5.629, 8.178, 20.112], [9.353, 4.184, 18.566], [0.449, 2.815, 18.058], [5.678, 1.679, 23.69], [8.962, 0.419, 19.176], [2.181, 6.927, 23.679], [9.059, 9.716, 17.383], [5.682, 6.93, 23.681], [3.931, 5.635, 23.309], [9.909, 6.911, 15.856], [3.929, 4.162, 21.921], [9.181, 9.734, 23.742], [9.184, 1.677, 23.69], [0.586, 2.342, 14.018], [9.232, 8.27, 20.141], [5.512, 4.109, 18.455], [2.18, 1.675, 23.692], [7.445, 7.297, 19.584], [5.68, 4.489, 23.735], [4.005, 1.362, 19.573], [3.712, 5.086, 19.231], [2.138, 2.745, 20.116], [2.18, 3.044, 22.216], [0.432, 6.886, 21.726], [3.933, 6.887, 21.726], [2.185, 9.733, 23.737], [2.528, 5.027, 16.745], [9.185, 6.928, 23.683], [2.182, 1.694, 15.133], [7.45, 3.245, 18.281], [0.432, 1.635, 21.734], [2.191, 7.78, 19.916], [3.912, 2.732, 18.088], [9.181, 3.047, 22.215], [4.074, 7.04, 19.45], [3.93, 1.636, 21.734], [5.685, 8.299, 22.207], [6.115, 5.874, 19.079], [3.935, 0.382, 23.317], [3.937, 9.415, 21.923], [9.266, 2.827, 20.096], [7.384, 1.606, 19.596], [0.433, 4.162, 21.924], [2.121, 0.238, 16.535], [1.14, 6.488, 15.116], [4.946, 6.436, 11.146], [3.908, 7.913, 14.669], [9.073, 8.662, 15.414], [6.783, 9.849, 14.373], [9.276, 5.595, 12.103], [1.99, 8.22, 12.766], [4.086, 1.876, 13.722], [8.89, 5.346, 16.804], [8.055, 8.614, 13.484], [5.561, 4.569, 16.476], [7.671, 3.113, 15.024], [7.708, 0.417, 16.528], [7.549, 8.442, 17.938], [1.805, 9.334, 15.21], [7.395, 4.974, 15.489], [3.598, 10.278, 13.481], [0.63, 3.964, 15.126], [5.751, 9.222, 16.463], [6.236, 6.705, 15.246], [7.929, 1.158, 14.565], [4.342, 6.23, 15.716]]}, "structure_after_r2SCAN": {"cell_angstrom": [10.5, 10.5, 29.0], "elements": "O O O Si O Si O Si O O O Si Si O Si O Si O O Si O O O Si Si O O O Si Si O Si O Si O Si O Si O Si O O Si O Si O O O O Si O O O O O O O O O O Si O Si O Si O O O O O Si O O O O O Hf O Hf Hf Hf Hf O O O O Hf O O Hf O O Hf O O Hf O O Hf O O O Hf O O O O Hf O Hf Hf O O O Hf O Hf O Hf O Hf O O Hf O O O O O O O O O O Hf Hf O Hf O Hf O O Hf O Zr O O O O O Zr O Pr O Zr O O O O O Zr O O Pr O Zr Zr", "tags": "00010110010111000001011011011100011010101001101101001010110000110101000111112111221121212222221222112111212122122211121211122221211211212212211211111111111111111111111", "positions_angstrom": [[5.747, 2.725, 7.602], [1.735, 3.892, 5.634], [0.318, 4.396, 7.78], [6.103, 3.316, 9.1], [6.294, 5.914, 7.462], [6.553, 3.277, 11.977], [9.694, 5.587, 10.002], [0.259, 4.372, 6.153], [9.318, 0.576, 5.372], [5.027, 3.956, 12.109], [5.131, 6.697, 5.366], [0.605, 8.812, 11.782], [0.494, 5.034, 9.214], [1.896, 2.942, 12.588], [8.843, 1.992, 6.032], [10.344, 5.91, 5.749], [7.461, 5.685, 8.564], [9.013, 8.357, 6.012], [1.593, 8.544, 7.736], [6.114, 7.461, 10.68], [6.5, 4.325, 5.411], [5.611, 8.754, 9.83], [9.693, 2.244, 12.34], [5.953, 2.95, 6.013], [1.659, 7.873, 9.2], [4.878, 4.316, 9.555], [3.918, 0.04, 8.599], [1.542, 6.271, 9.061], [2.874, 9.261, 13.661], [4.25, 8.95, 8.951], [9.634, 3.344, 5.542], [9.035, 6.769, 6.214], [1.346, 0.962, 8.404], [1.515, 4.159, 11.601], [6.5, 2.263, 13.23], [6.416, 5.857, 5.833], [0.544, 8.432, 10.199], [2.049, 9.017, 6.253], [8.805, 6.391, 13.9], [10.226, 0.905, 8.435], [7.194, 6.543, 9.88], [4.352, 7.884, 7.705], [3.193, 3.701, 6.362], [1.02, 3.779, 10.108], [4.382, 4.973, 10.98], [0.735, 9.336, 5.396], [3.058, 8.352, 9.849], [6.467, 2.515, 10.501], [9.304, 1.963, 7.601], [2.002, 5.468, 14.891], [8.743, 6.346, 7.786], [9.842, 10.011, 7.708], [0.304, 4.97, 12.365], [4.4, 3.028, 5.448], [0.465, 10.414, 11.933], [3.531, 5.275, 6.843], [7.59, 4.527, 12.187], [2.824, 5.042, 11.252], [7.236, 1.981, 5.697], [2.794, 10.474, 6.361], [9.833, 9.723, 6.108], [7.792, 6.409, 5.258], [9.65, 0.811, 11.605], [8.461, 10.531, 12.482], [3.943, 6.858, 6.469], [9.631, 0.923, 9.967], [7.516, 4.09, 8.881], [9.787, 7.995, 12.317], [2.828, 7.73, 5.655], [3.059, 2.506, 7.484], [2.815, 0.906, 7.713], [7.018, 7.79, 11.944], [3.993, 0.622, 16.291], [0.353, 0.238, 17.355], [10.014, 1.118, 14.761], [4.414, 7.646, 16.957], [0.465, 5.845, 22.725], [0.751, 5.454, 18.142], [0.33, 7.209, 19.022], [0.452, 1.54, 18.976], [2.216, 8.51, 21.62], [7.464, 5.846, 22.725], [9.005, 5.928, 19.101], [10.386, 8.005, 17.228], [7.466, 7.098, 21.142], [3.307, 5.314, 13.944], [9.214, 8.509, 21.623], [5.68, 3.064, 19.506], [7.463, 4.374, 21.337], [5.711, 3.258, 21.627], [0.464, 9.624, 21.338], [9.213, 4.698, 23.152], [7.466, 0.594, 22.731], [7.462, 1.847, 21.15], [5.787, 0.656, 18.572], [0.464, 0.593, 22.732], [5.719, 9.946, 23.153], [2.214, 4.696, 23.155], [2.252, 4.15, 17.785], [2.355, 0.647, 18.61], [7.467, 9.627, 21.334], [5.674, 8.311, 19.547], [9.402, 4.364, 17.958], [0.466, 2.965, 17.533], [5.709, 1.89, 23.104], [8.998, 0.571, 18.903], [2.212, 7.138, 23.093], [9.099, 9.797, 17.192], [5.714, 7.141, 23.095], [3.963, 5.846, 22.723], [10.034, 7.094, 15.472], [3.961, 4.372, 21.335], [9.212, 9.945, 23.156], [9.216, 1.888, 23.104], [0.304, 2.795, 14.035], [9.261, 8.444, 19.536], [5.545, 4.28, 17.809], [2.212, 1.886, 23.106], [7.481, 7.358, 19.049], [5.712, 4.7, 23.149], [4.036, 1.606, 18.957], [3.745, 5.233, 18.702], [2.184, 3.022, 19.523], [2.212, 3.255, 21.63], [0.464, 7.097, 21.14], [3.964, 7.098, 21.14], [2.217, 9.944, 23.15], [2.858, 5.433, 16.3], [9.217, 7.139, 23.097], [1.986, 2.155, 15.08], [7.485, 3.426, 17.66], [0.464, 1.846, 21.148], [2.237, 7.942, 19.354], [3.952, 2.966, 17.454], [9.212, 3.258, 21.629], [4.102, 7.173, 18.907], [3.961, 1.847, 21.148], [5.717, 8.51, 21.621], [6.146, 6.004, 18.481], [3.966, 0.593, 22.731], [3.969, 9.626, 21.337], [9.271, 3.037, 19.518], [7.416, 1.792, 18.95], [0.464, 4.373, 21.338], [2.022, 0.509, 16.22], [1.337, 6.936, 14.774], [4.906, 6.484, 11.092], [4.05, 8.286, 14.239], [9.138, 8.849, 15.149], [6.749, 10.04, 14.3], [9.104, 5.953, 11.84], [1.997, 8.469, 12.516], [3.91, 2.219, 13.769], [8.813, 5.63, 16.374], [7.895, 8.676, 13.487], [5.726, 4.709, 15.796], [8.566, 3.322, 14.691], [7.794, 0.684, 16.414], [7.521, 8.555, 17.472], [1.87, 9.588, 14.916], [7.56, 5.069, 14.902], [3.525, 10.649, 13.146], [0.708, 4.503, 15.074], [5.706, 9.651, 16.341], [6.475, 7.011, 14.742], [8.091, 1.264, 14.395], [4.554, 6.596, 15.16]]}, "notes_on_the_results": {"known_limit": "Where our DFT code holds a lanthanide's 4f shell in the core, it uses pslibrary's PAW files with an added f projector. That projector was set by agreement with VASP, so a repeat in VASP isn't wholly independent. "}, "run_times": ["melt and quench of 2 cells with the learned potential PET-MAD, 64 runs (167 atoms): 2,138 to 7,939 s each on 4 vCPUs (AMD EPYC, Intel Xeon).", "r²SCAN relaxation in our DFT code, 128 runs (167 atoms): 136 to 1,283 s each on 16 vCPUs (AMD EPYC, Intel Xeon).", "HSE06 single point in our DFT code, 4 runs (167 atoms): 531 to 1,352 s each on 16 vCPUs (AMD EPYC, Intel Xeon)."]}